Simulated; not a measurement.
{"formula": "Eu2MgSi2O7", "space_group": "P-42_1m", "property": "band gap", "method": {"name": "HSE06, without phonons or spin–orbit coupling", "program": "our DFT code", "known_error": "In our tests on three rock-salt chalcogenides of divalent europium, HSE06's gap was 1 to 1.5 eV narrower than the measured one, and we have no test on its other compounds."}, "notes": ["The least direct gap is taken within one spin.", "With divalent europium this gap depends on the code: VASP's is usually about 0.3 eV narrower than our DFT code's.", "HSE06 with spin–orbit coupling isn't set up here for magnets.", "The remaining notes are on the crystal's structure and ground state.", "r²SCAN can make the volume of a compound of divalent Eu 5% too small.", "r²SCAN puts europium's filled 4f states too high, so the real gap may be much wider than r²SCAN's.", "r²SCAN can choose the wrong magnetic order, or give one to a crystal that really has none."], "caution": "The crystal's structure or ground state is in some doubt; see the notes after the results.", "structure": {"cell": {"a": 7.999, "c": 5.15}, "sites": [["Eu", "4e", 0.1644, 0.6644, 0.4912], ["Mg", "2a", 0, 0, 0], ["Si", "4e", 0.3608, 0.8608, 0.0557], ["O", "2c", 0, 0.5, 0.8395], ["O", "4e", 0.359, 0.859, 0.744], ["O", "8f", 0.0795, 0.1896, 0.801]], "relaxed_in": "r²SCAN", "starting_structure": "a measured one from the Crystallography Open Database"}, "values": {"band_gap_eV": 2.24, "gap_type": "indirect, but nearly direct", "valence_top_at": "Z", "conduction_bottom_at": "Γ", "least_direct_gap_eV": 2.25, "least_direct_gap_at": "Γ", "band_gap_with_spin_orbit_eV": null}, "ground_state": {"method": "r²SCAN", "program": "our DFT code", "energy_above_hull_meV_per_atom": 0, "band_gap_eV": 0.16, "magnetic_order": "ferromagnetic", "kind_of_order_is_decided_in_this_method": false}, "notes_on_the_results": {"notes": ["Both edges belong to the majority spin.", "The remaining notes are on the crystal's structure and ground state.", "The magnetic order is undecided, since the lowest states are too close to rank with confidence.", "The gap depends on the order: in r²SCAN and on the same k-points, another state, with opposed spins and no net moment, has a gap that is 0.12 eV wider."]}, "run_times": {"this_property": ["Our DFT code, HSE06 single point with band energies (24 atoms, 36 k-points, bands at 4 k-points, spin-polarised): 95 s on 16 vCPUs (AMD EPYC)."]}}